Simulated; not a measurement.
{"step": "H2O* + O* → 2 OH*", "face": "Rh(111)", "about": "Part of a network of reactions for the thermal atomic layer deposition of Rh on itself. The slab was cut from the crystal at rev-vdW-DF2's lattice (a = 3.811 Å), and is 6.6 Å thick, with its lowest 50% of atoms held. In rev-vdW-DF2's tests of this slab with Cl, CO and an adatom, a finer k-mesh than the energies' moved an energy of adsorption by up to 0.01 eV (0.6%), a wider cell (where the site was the same) by 0.04 eV (2.1%), and more held layers by 0.06 eV (3.0%), where the percentages are of those energies' mean size. The clean slab has no moment in rev-vdW-DF2, but r²SCAN+rVV10 has a magnetic state that is 3 meV an atom lower, which isn't used.", "method": "Plane-wave PAW DFT in our DFT code. rev-vdW-DF2 made the structures and vibrations, from starts that learned potentials proposed, and r²SCAN+rVV10, optB88-vdW and RPBE are single points on those structures. optB88-vdW is close kin to rev-vdW-DF2, so their agreement shows little, and RPBE has no dispersion, so it binds large fragments too weakly. A star marks what is adsorbed. Each fragment is alone in its cell on a clean face, where a film that grows is crowded and rough. Energies are electronic, with no zero-point energy unless they say so. The slab is Rh64, with its lowest 32 atoms held, in a cell of 1.01 nm² by 22.5 Å, with a dipole correction. Its k-mesh is 2×2 shifted for structures and 3×3 shifted for energies, which are extrapolated from a Gaussian smearing of 0.2 eV. Each energy had a search for lower electronic states. rev-vdW-DF2's also tested for a magnet, and the other methods have spin only where it found one. Wavenumbers are with the slab held still, so by the reduced mass the stretch of a bond to one of its atoms is too low, by up to about half where that atom is much the lighter. Reactants and products are each at their lowest found, and apart, from runs that aren't among those timed here. Atoms count as bonded within 1.22 times the sum of their covalent radii plus 0.1 Å, and hollows of different stacking aren't told apart.", "search": "The learned potential PET-MAD began 18 scans and 40 guesses with the bonds half made, and refined the lowest, which it also tried at 24 other places. Another learned potential climbed from 32 copies of the lowest tops. DFT tried 1 of the lowest paths, and a lower one may exist. Moves between sites and conformers are taken to be faster than the step. One calculator jumped between all these structures, which is the likely cause of any warning on its trajectory's energy.", "known_errors": ["Against 15 barriers of small molecules on Ru, Rh, Ir and NiAl, derived from measurements (three are those of functionals that match molecular beams, one of them RPBE), the mean absolute error was 0.41 eV (46% of the mean size) in rev-vdW-DF2, 0.50 (55%) in r²SCAN+rVV10, 0.35 (39%) in optB88-vdW and 0.16 (18%) in RPBE. On average rev-vdW-DF2 put the 7 from the gas 0.56 eV (77%) too low, the 5 splittings on the surface 0.29 eV (31%) too low and the 3 recombinations 0.28 eV (22%) too high. In rev-vdW-DF2, 29 differences between them of over 0.2 eV (0.87 on average) were 58% off, and 86% had the right sign. So rev-vdW-DF2 missed our pass mark (0.2 eV and 25%, with differences under 50% off and 85% right in sign). RPBE met it. Trends between faces are barely tested. No measured case had a halogen, a precursor or a large ligand, or was on Mo or a silicide.", "A random 162 steps were searched again on PET-MAD alone, about three times as hard and from another seed. In rev-vdW-DF2 its top was over 0.1 eV lower (about 14% of a typical barrier) in 24, and that much higher in 11. Only 10 of the lower ones were converged saddles that lead to the products, and those were at most 0.5 eV lower.", "As a test of the program alone, VASP made r²SCAN+rVV10 single points on the same structures for 1099 steps of smaller fragments without spin. Its barriers differed from our DFT code's by a mean 0.004 eV (0.6% of their mean size), and by at most 0.03."], "outcome": "The top is a saddle that was converged on DFT's forces, with a negative curvature along its mode. DFT relaxations from its two sides gave the structures before and after it. Those could stop at 0.05 eV/Å, so either may be a shelf and no true minimum.", "top_above_the_reactants_eV": {"rev-vdW-DF2": 0.37, "r²SCAN+rVV10": 0.37, "optB88-vdW": 0.38, "RPBE": 0.46, "range": "0.09 eV, 23% of their mean size (0.01 eV without RPBE)"}, "reaction_energy_eV": {"rev-vdW-DF2": 0.26, "r²SCAN+rVV10": 0.11, "optB88-vdW": 0.26, "RPBE": 0.53, "range": "0.42 eV, 145% of their mean size (0.15 eV without RPBE)", "signs": "agree"}, "rates": {"about": "By transition-state theory, at kT/h over the highest in free energy of the top and the two sides, with no tunnelling, diffusion or count of equivalent paths. Where two fragments meet, a constant is per site, and is to be multiplied by both coverages. The adsorbate's atoms vibrate harmonically on a rigid slab, with imaginary modes and those under 50 cm⁻¹ raised to that, which understates the entropy of what is loosely bound.", "°C": [200, 300, 400], "forward": {"rev-vdW-DF2_zero_point_change_to_the_top_eV": -0.1, "rev-vdW-DF2_prefactor_over_the_top_at_300_°C_per_s": "4.1e+11", "log10_rate_constant_per_s": {"rev-vdW-DF2": [8.8, 9.2, 9.6], "r²SCAN+rVV10": [8.7, 9.2, 9.5], "optB88-vdW": [8.7, 9.2, 9.5], "RPBE": [6.7, 7.7, 8.5], "range": [2.1, 1.5, 1.1], "range_without_RPBE": [0.1, 0.0, 0.1]}}, "backward": {"rev-vdW-DF2_zero_point_change_to_the_top_eV": -0.06, "rev-vdW-DF2_prefactor_over_the_top_at_300_°C_per_s": "3.8e+12", "log10_rate_constant_per_s": {"rev-vdW-DF2": [12.1, 12.1, 12.2], "r²SCAN+rVV10": [10.5, 10.8, 11.1], "optB88-vdW": [12.1, 12.2, 12.2], "RPBE": [13.0, 13.1, 13.1], "range": [2.5, 2.3, 2.0], "range_without_RPBE": [1.6, 1.4, 1.1]}}}, "in_rev-vdW-DF2": {"apart": {"H2O*": "O to 1 Rh", "O*": "O to 3 Rh", "OH*": "O to 3 Rh"}, "along_the_path": {"before": {"eV_against_the_top_on_the_structures_mesh": -0.52, "parting_O1–H3_Å": 0.99, "forming_H3–O4_Å": 2.09, "bonded": "O to 1 Rh; O to 3 Rh"}, "top": {"eV_against_the_top_on_the_structures_mesh": 0.0, "parting_O1–H3_Å": 1.32, "forming_H3–O4_Å": 1.14, "bonded": "O to 1 Rh; O to 2 Rh"}, "after": {"eV_against_the_top_on_the_structures_mesh": -0.02, "parting_O1–H3_Å": 1.57, "forming_H3–O4_Å": 1.03, "bonded": "O to 1 Rh; O to 2 Rh"}}, "at_the_top": {"bonds_to_the_slab_Å": {"O1–Rh(s)": [2.06], "O4–Rh(s)": [2.05, 2.05]}, "own_bonds_Å": {"O1–H2": 0.97, "H3–O4": 1.14}, "bader_charge_e": -0.81, "bader_charges_e": {"O1": -1.03, "H2": 0.55, "H3": 0.6, "O4": -0.93}, "work_function_eV": {"clean": 5.43, "with_it": 5.36}, "d_band_centre_of_the_bonded_atoms_when_clean_eV": -1.77, "largest_move_of_a_slab_atom_Å": 0.09, "wavenumbers_cm-1": "608i 120 143 293 416 478 502 716 780 1266 1427 3644", "structure_Å": "O1 0.00 0.00 2.11; H2 -0.04 -0.87 2.56; H3 -1.18 0.59 2.01; O4 -2.08 1.10 1.53; Rh(s) 0.28 -0.26 0.08; Rh(s) -2.48 -0.24 0.04; Rh(s) -1.12 2.11 0.04"}}, "notes": ["In RPBE the top lies below the reactants or the products, so the barrier is only the rise to the higher of those."], "notes_on_the_results": {"doubts": ["The minimum just before the top, with the reactants side by side, lies 0.12 eV below them apart, so the barrier from there is that much higher."]}, "run_times": ["a search for a fragment's poses with the learned potential PET-MAD (67 atoms): 63 s on 16 vCPUs (AMD EPYC).", "a search for a step's saddles with the learned potential PET-MAD (68 atoms): 476 s on 16 vCPUs (AMD EPYC).", "rev-vdW-DF2 search for a saddle and its ends in our DFT code, with the learned potential PET-MAD choosing the steps (68 atoms): 186 s on 16 vCPUs (AMD EPYC).", "rev-vdW-DF2 relaxation of a slab in our DFT code (64 atoms): 27 s on 16 vCPUs (AMD EPYC).", "rev-vdW-DF2 single point on a slab in our DFT code, with a search for lower electronic states, 3 runs (64 to 68 atoms): 21 to 254 s each on 16 vCPUs (AMD EPYC).", "r²SCAN+rVV10 single point on a slab in our DFT code, with a search for lower electronic states, 2 runs (64 to 68 atoms): 103 to 122 s each on 16 vCPUs (AMD EPYC).", "optB88-vdW single point on a slab in our DFT code, with a search for lower electronic states, 2 runs (64 to 68 atoms): 43 to 54 s each on 16 vCPUs (AMD EPYC).", "RPBE single point on a slab in our DFT code, with a search for lower electronic states, 2 runs (64 to 68 atoms): 26 to 30 s each on 16 vCPUs (AMD EPYC).", "searches for saddles and their ends with a learned potential, and not DFT (68 atoms): 9 s on one shared H100.", "rev-vdW-DF2 force constants of an adsorbate by finite differences in our DFT code (68 atoms): 243 s on 16 vCPUs (AMD EPYC)."]}